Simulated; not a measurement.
{"formula": "SbAs2P", "space_group": "Pm", "property": "Mössbauer parameters", "of": {"nucleus": "121Sb"}, "method": {"name": "r²SCAN+rVV10", "program": "dft", "known_error": "In our tests its isomer shifts missed 16 measured ones by 0.5 mm/s on average, and its quadrupole couplings missed 83 measured ones of various elements, three of them Sb's, by 10% in the median."}, "notes": ["The parameters are for atoms at rest. Velocities are for the γ ray of 37.13 keV. The coupling is eQVzz, for the ground level's tabulated quadrupole moment Q of −543 mb (Stone, IAEA, INDC(NDS)-0833, 2021).", "The isomer shift is against InSb, from the density at the nucleus by a straight line that is fitted to the measured shifts of 16 sites. In our tests that line put InSb itself at +0.47 mm/s, and not at zero. How well it ranks similar crystals hasn't been tested.", "Spin–orbit coupling is left out, which can move the gradients at and beside Sb. In our tests it moved some heavy elements' by next to nothing, and Bi's in Bi₂Se₃ by over half."], "structure": {"cell": {"a": 4.388, "b": 3.755, "c": 6.007, "beta": 105.59}, "sites": [["Sb", "1a", 0, 0, 0], ["As", "1a", 0.0346, 0, 0.5583], ["As", "1b", 0.4121, 0.5, 0.5507], ["P", "1b", 0.403, 0.5, 0.1535]], "relaxed_in": "r²SCAN+rVV10", "starting_structure": "a calculated one from the Alexandria database"}, "values": {"sites": {"Sb": {"isomer_shift_mm_per_s": -3.32, "quadrupole_coupling_mm_per_s": 7.07, "Vzz_1e21_V_per_m2": -16.1, "asymmetry": 0.25, "Vzz_axis": "along a"}}}, "ground_state": {"method": "r²SCAN+rVV10", "program": "dft", "energy_above_hull_meV_per_atom": 88, "magnetic_order": "none"}, "notes_on_the_results": {"notes": ["By Löwdin's projections, Sb's valence shell holds 1.78 s and 2.84 p electrons, of which the p orbital along the axis of Vzz holds 1.08 electrons, and the two across it 0.88 each on average. These counts move charge from anions to cations, so they compare only between sites with like neighbours, and to about 0.03 electron. In our tests an imbalance of under 0.2 electron followed the gradient poorly. In a few test crystals an s electron was worth about −19 mm/s of shift, and a p electron +1."]}, "run_times": {"this_property": ["r²SCAN+rVV10 single point with electric field gradients, 2 runs (4 atoms): 51 s (3,990 k-points) and 2.1 min (10,710 k-points) on 16 vCPUs (Intel Xeon).", "r²SCAN+rVV10 single point (4 atoms, 2,244 k-points): 39 s on 16 vCPUs (Intel Xeon).", "Together these used 58 vCPU-minutes."]}}